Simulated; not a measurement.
{"formula": "SnPO4", "space_group": "C2/m", "property": "orbital make-up of the electronic states", "method": {"name": "r²SCAN, with Löwdin's projections of the states", "program": "our DFT code", "known_error": "In our tests on 61 crystals, our DFT code and VASP agreed within 0.05 eV on a centre and 1 point on a share nine times in ten, but another choice of orbitals often changes a share by 10 to 60% of itself, and typically moves a centre by 0.1 eV, or by 0.3 for an early metal's d and 0.7 for a metal's p."}, "notes": ["Our DFT code projects the states on free atoms' orbitals, made orthogonal by Löwdin's method, and our own script averages over energy, so counts and shares are approximate.", "A shell's centre is the mean energy of the middle 80% of its filled states, over all its element's atoms, and its marks are the means around their 10% and 90% points. Its count includes its share of the bonds, so a formally empty shell has one too.", "What a shell has below the lowest energy that is counted, as in the 2s bands of N, O and F, is left out, so its count can be short.", "Energies are from the valence-band top, and states are counted down to −12 eV, or −17 for Sn 5s. A shell may have gaps between its marks, so its centre is a mean and needn't be a level. Weight in a distant band can pull a mark far out, and the centre too.", "The shares of the highest filled and the lowest empty state are means over any states that are degenerate with them. Those within 0.3 eV can differ, since a flatter band nearby can outweigh that state.", "The rest of the states lies in shells that aren't named, such as most elements' outer s, or in no orbital, as between the atoms.", "These states are calculated without spin–orbit coupling, which would split Sn 5p.", "The remaining notes are on the crystal's structure and ground state.", "The gap in r²SCAN is typically 20 to 30% too narrow, by our tests."], "structure": {"cell": {"a": 8.092, "b": 5.29, "c": 7.502, "beta": 91.69}, "sites": [["Sn", "2a", 0, 0, 0], ["Sn", "2c", 0, 0, 0.5], ["P", "4i", 0.362, 0, 0.2181], ["O", "4i", 0.2435, 0, 0.0554], ["O", "4i", 0.2872, 0, 0.3994], ["O", "8j", 0.0261, 0.2605, 0.7983]], "relaxed_in": "r²SCAN", "starting_structure": "a calculated one from the Open Quantum Materials Database"}, "values": {"filled_shells": {"Sn 5s": {"electrons_per_atom": 1.3, "centre_eV": -4.36, "lower_mark_eV": -9.5, "upper_mark_eV": -0.2}, "Sn 5p": {"electrons_per_atom": 0.8, "centre_eV": -5.26, "lower_mark_eV": -8.5, "upper_mark_eV": -2.6}, "P 3p": {"electrons_per_atom": 1.1, "centre_eV": -5.63, "lower_mark_eV": -7.6, "upper_mark_eV": -3.1}, "O 2p": {"electrons_per_atom": 5.0, "centre_eV": -3.44, "lower_mark_eV": -7.3, "upper_mark_eV": -1.1}}, "shares_within_0.3_eV_of_the_valence_band_top_percent": {"O 2p": 54, "Sn 5s": 40, "P 3p": 1, "the rest": 5}, "shares_within_0.3_eV_of_the_conduction_band_bottom_percent": {"Sn 5s": 33, "Sn 5p": 23, "O 2p": 12, "P 3p": 4, "the rest": 27}, "shares_of_the_highest_filled_state_percent": {"O 2p": 56, "Sn 5s": 39, "P 3p": 1, "the rest": 4}, "shares_of_the_lowest_empty_state_percent": {"Sn 5s": 32, "Sn 5p": 25, "O 2p": 9, "P 3p": 5, "the rest": 29}}, "ground_state": {"method": "r²SCAN", "program": "our DFT code", "energy_above_hull_meV_per_atom": 47, "magnetic_order": "none"}, "notes_on_the_results": {"notes": ["The remaining notes are on the crystal's structure and ground state.", "The crystal lies 47 meV per atom above another structure of this formula, one built by analogy with a form of PbSnP₂O₈, in space group P2_1/c."]}, "run_times": {"this_property": ["Our DFT code, r²SCAN single point with density of states (12 atoms, 144 k-points, 1,352-point k-mesh for the density of states): 20 s on 16 vCPUs (AMD EPYC)."]}}